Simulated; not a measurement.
{"formula": "AgHgGaBr4", "space_group": "I-4", "property": "effective masses", "method": {"name": "r²SCAN+rVV10 without spin–orbit coupling or phonons, as the bare bands' conductivity masses, averaged over each edge's carriers at 300 K", "program": "The DFT code and BoltzTraP2 26.3.1", "known_error": "In our tests against HSE06 with spin–orbit coupling, r²SCAN's mean masses were 8% off for the electrons of 12 semiconductors and 13% off for the holes of nine, which were mostly too light."}, "notes": ["A carrier's mass is the harmonic mean over directions.", "The distance to the next band is the least at one k-point, among the states within 0.1 eV of the edge.", "Spin–orbit coupling on its heavy atoms can change the masses markedly.", "Coordinates of k are in the reciprocal axes of the conventional cell.", "The remaining notes are on the crystal's structure and ground state.", "r²SCAN+rVV10 puts Cu's and Ag's filled d levels too high, so such a compound's gap is typically 1 to 2 eV too narrow, and can close."], "values": {"electron_mass_mₑ": 1.7, "electron_masses_by_direction_mₑ": {"in the ab plane": 3.2, "along c": 0.87}, "electron_density_of_states_mass_mₑ": 5.8, "effective_density_of_conduction_states_at_300_K_per_cm3": 3.5e+20, "conduction_bottom_at": "near k = (0.04, 0.19, 0.34)", "distance_to_the_next_conduction_band_eV": 0.98, "hole_mass_mₑ": 0.63, "hole_masses_by_direction_mₑ": {"in the ab plane": 1.0, "along c": 0.36}, "hole_density_of_states_mass_mₑ": 0.69, "effective_density_of_valence_states_at_300_K_per_cm3": 1.4e+19, "valence_top_at": "zone-boundary point k = (1, 0, 0)", "distance_to_the_next_valence_band_eV": 1.09}, "structure": {"cell": {"a": 8.484, "c": 5.656}, "sites": [["Ag", "2a", 0, 0, 0], ["Hg", "2b", 0, 0, 0.5], ["Ga", "2c", 0, 0.5, 0.25], ["Br", "8g", 0.1198, 0.3106, 0.0071]], "relaxed_in": "r²SCAN+rVV10", "starting_structure": "a calculated one from the Alexandria database"}, "ground_state": {"method": "r²SCAN+rVV10", "program": "dft", "energy_above_hull_meV_per_atom": 38, "magnetic_order": "none"}, "run_times": {"this_property": ["r²SCAN+rVV10 single point with band energies, 3 runs (7 atoms, 45 k-points): from 7 s (bands at 1 k-point) to 12 s (bands at 42 k-points) on 4 vCPUs (Intel Xeon), summing to 27 s.", "r²SCAN+rVV10 single point with band energies, 4 runs (7 atoms, 45 k-points): from 9 s (bands at 320 k-points) to 14 s (bands at 243 k-points) on 16 vCPUs, summing to 48 s.", "BoltzTraP2, band interpolation and Boltzmann transport (7 atoms, 2 bands, 515 irreducible k-points): 17 s on 4 vCPUs (AMD EPYC).", "Together these used 16 vCPU-minutes."]}}